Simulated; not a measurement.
{"fragment": "CH3C(CH)OH", "formula": "C3H5O", "face": "CoAl(110)", "about": "Part of a network of reactions for the thermal atomic layer deposition of CoAl on itself. The slab was cut from the crystal at rev-vdW-DF2's lattice (a = 2.839 Å), and is 6.2 Å thick, with its lowest 50% of atoms held and Al and Co outermost. It's the face that NiAl and RhAl have lowest in rev-vdW-DF2, and its surface energy is 5% above that of CoAl's own lowest, (210), at the middle of the film's range of chemical potentials. In rev-vdW-DF2's tests of this slab with Cl, CO and an adatom, a finer k-mesh than the energies' moved an energy of adsorption by up to 0.02 eV (0.8%), a wider cell (where the site was the same) by 0.006 eV (0.3%), and more held layers by 0.04 eV (1.9%), where the percentages are of those energies' mean size. The clean slab has no moment in rev-vdW-DF2, but r²SCAN+rVV10 has a magnetic state that is 41 meV an atom lower, which isn't used.", "method": "Plane-wave PAW DFT. rev-vdW-DF2 made the structures and vibrations, from starts that learned potentials proposed, and r²SCAN+rVV10, optB88-vdW and RPBE are single points on those structures. optB88-vdW is close kin to rev-vdW-DF2, so their agreement shows little, and RPBE has no dispersion, so it binds large fragments too weakly. A star marks what is adsorbed. Each fragment is alone in its cell on a clean face, where a film that grows is crowded and rough. Energies are electronic, with no zero-point energy unless they say so. The slab is Al32Co32, with its lowest 32 atoms held, in a cell of 0.91 nm² by 25 Å, with a dipole correction. Its k-mesh is 2×2 shifted for structures and 3×3 shifted for energies, which are extrapolated from a Gaussian smearing of 0.2 eV. Each energy had a search for lower electronic states. rev-vdW-DF2's also tested for a magnet, and the other methods have spin only where it found one. Free molecules and solids were relaxed in rev-vdW-DF2 too, in cells and meshes of their own, and each method has one cutoff for them and the slab. Atoms count as bonded within 1.22 times the sum of their covalent radii plus 0.1 Å, and hollows of different stacking aren't told apart. Wavenumbers are with the slab held still, so by the reduced mass the stretch of a bond to one of its atoms is too low, by up to about half where that atom is much the lighter.", "search": "The learned potential PET-MAD relaxed 112 starts, which were made by docking it at random sites. It then tried 64 changes to the lowest. Another learned potential relaxed 144 more starts. DFT relaxed 3 of the proposed structures.", "known_errors": ["Against 9 binding energies of H, O and small molecules on Ru, Rh and Ir, derived from measurements, the mean absolute error was 0.33 eV (29% of the mean size) in rev-vdW-DF2, 0.49 (43%) in r²SCAN+rVV10, 0.33 (29%) in optB88-vdW and 0.29 (25%) in RPBE. In rev-vdW-DF2, all of them were too strong. RPBE's error is mostly that of NH₃ and two alkanes, which it binds too weakly or not at all. In rev-vdW-DF2, 7 differences between them of over 0.2 eV (0.61 on average) were 25% off, and 100% had the right sign. So rev-vdW-DF2 missed our pass mark (0.2 eV and 25%, with differences under 50% off and 85% right in sign). Trends between faces are barely tested. No measured case had a halogen, a precursor or a large ligand, or was on Mo or a compound.", "A random 75 early fragments were searched again, about three times as hard and from another seed. In rev-vdW-DF2 that found a state over 0.1 eV lower (3% of a mean formation energy) in 6 of them, by at most 0.8 eV. The larger ones among them had had about 50 to 65 starts on PET-MAD, where later ones have 112."], "first_starts_that_became_something_else_on_PET-MAD": {"CH3CCH* + OH*": 6}, "formation_energy_eV": {"reaction": "3 CH4(g) + H2O(g) → CH3C(CH)OH* + 4.5 H2(g)", "rev-vdW-DF2": 2.17, "r²SCAN+rVV10": 2.35, "optB88-vdW": 2.22, "RPBE": 3.61, "range": "1.44 eV, 56% of their mean size (0.18 eV without RPBE)", "signs": "agree"}, "in_rev-vdW-DF2": {"bonded": "C to 1 Al and 2 Co; C to 1 Co; O to 1 Al", "bonds_to_the_slab_Å": {"C1–Co(s)": [1.95, 2.05], "C1–Al(s)": [2.19], "C3–Co(s)": [2.02], "O8–Al(s)": [2.0]}, "own_bonds_Å": {"C1–H2": 1.12, "C1–C3": 1.44, "C3–C4": 1.5, "C4–H5": 1.1, "C4–H6": 1.1, "C4–H7": 1.1, "C3–O8": 1.48, "O8–H9": 0.99}, "bader_charge_e": -0.97, "bader_charges_e": {"C1": -0.63, "H2": -0.01, "C3": 0.21, "C4": 0.04, "H5": 0.01, "H6": 0.02, "H7": 0.01, "O8": -1.17, "H9": 0.55}, "work_function_eV": {"clean": 5.0, "with_it": 4.33}, "d_band_centre_of_the_bonded_atoms_when_clean_eV": -0.72, "largest_move_of_a_slab_atom_Å": 0.18, "poses_and_their_eV_above_it_on_the_structures_mesh": [["C to 1 Al and 2 Co; C to 1 Co; O to 1 Al", 0.0], ["C to 1 Al and 2 Co; H to 1 Co", 0.22]], "structure_Å": "C1 0.00 0.00 1.33; H2 -0.73 0.58 1.95; C3 0.18 -1.32 1.87; C4 -0.58 -1.84 3.06; H5 -0.57 -2.94 3.10; H6 -1.63 -1.52 3.01; H7 -0.13 -1.45 3.99; O8 1.61 -1.67 1.99; H9 1.70 -2.62 2.22; Al(s) -1.43 0.86 -0.08; Co(s) 1.08 0.72 -0.12; Co(s) -0.49 -1.44 -0.04; Al(s) 2.07 -1.57 0.05"}, "run_times": ["a search for a fragment's poses with the learned potential PET-MAD (73 atoms): 518 s on 16 vCPUs (AMD EPYC).", "relaxations with a learned potential, and not DFT (73 atoms): 22 s on one shared H100.", "rev-vdW-DF2 relaxation of a slab, 4 runs (64 to 73 atoms): 17 to 78 s each on 16 vCPUs (AMD EPYC).", "rev-vdW-DF2 single point on a slab, with a search for lower electronic states, 3 runs (64 to 73 atoms): 11 to 253 s each on 16 vCPUs (AMD EPYC).", "r²SCAN+rVV10 single point on a slab, with a search for lower electronic states, 2 runs (64 to 73 atoms): 66 to 84 s each on 16 vCPUs (AMD EPYC).", "optB88-vdW single point on a slab, with a search for lower electronic states, 2 runs (64 to 73 atoms): 23 to 26 s each on 16 vCPUs (AMD EPYC).", "RPBE single point on a slab, with a search for lower electronic states, 2 runs (64 to 73 atoms): 18 to 23 s each on 16 vCPUs (AMD EPYC).", "rev-vdW-DF2 force constants of an adsorbate by finite differences in the DFT code, 2 runs (73 atoms): 186 to 520 s each on 16 vCPUs (AMD EPYC)."]}